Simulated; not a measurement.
{"series": "Ions by the loss of CO from RuBr2(CO)ₙ, in the gas", "what_changes": "the number of CO ligands, n", "about": "These values are gathered from the members' own records, and the series may have further members that aren't given here. A pair of members is compared in the methods that have both. The methods disagree on it if two put it in opposite orders, each by more than any stated margin, and it's otherwise too close to tell if one is within that margin. Signs are counted likewise. A percentage is null where the mean size is within the margin. Agreement between methods doesn't show that they're right.", "quantities": [{"quantity": "the threshold at 0 K of dissociative ionisation, in eV", "methods_and_checks": ["A threshold is the least energy that an electron has to bring for the parts at rest, with no barrier or resonance calculated, and a negative one means that the step gives out energy. Single points in PySCF, in a triple-zeta basis with diffuse functions (quadruple zeta for CCSD(T)), on ωB97X-D3(BJ) structures, with a shared spin–orbit shift and, unless the value is vertical, zero-point energy. A member may never have been made. Each ion has the lowest form that any start reached. Other isomers weren't searched for, and may lie lower. The check that follows covers only the members that are marked as within it. On 16 measured thresholds of dissociative ionisation (of halomethanes, three hydrides and three carbonyls), ωB97M-V is off by a mean of 0.25 eV (2.1%), which passes the limit of 3% that was set beforehand, as do its trends."], "members": [{"member": "e⁻ + RuBr2(CO) → RuBr2⁺ + CO + 2 e⁻", "note": "The methods disagree on the spin of RuBr2⁺: the sextet is lower in r²SCAN-D4, by up to 0.02 eV. The relaxed RuBr2⁺ is taken as the quartet in every method.", "ωB97M-V": 10.63, "PBE0-D3(BJ)": 10.8, "r²SCAN-D4": 10.83, "B2GP-PLYP-D3(BJ)": 10.72, "CCSD(T)": 10.65}, {"member": "e⁻ + RuBr2(CO)2 → RuBr2(CO)⁺ + CO + 2 e⁻", "note": "The methods disagree on the spin of RuBr2(CO)⁺: the doublet is lower in B2GP-PLYP-D3(BJ), by up to 0.06 eV. The relaxed RuBr2(CO)⁺ is taken as the quartet in every method.", "ωB97M-V": 10.54, "PBE0-D3(BJ)": 10.68, "r²SCAN-D4": 10.76, "B2GP-PLYP-D3(BJ)": 10.84, "CCSD(T)": 10.68}, {"member": "e⁻ + RuBr2(CO)3 → RuBr2(CO)2⁺ + CO + 2 e⁻", "note": "The quartet of RuBr2(CO)2⁺ lies too close to its doublet to be sure of its spin.", "ωB97M-V": 10.29, "PBE0-D3(BJ)": 10.37, "r²SCAN-D4": 10.38, "B2GP-PLYP-D3(BJ)": 10.4}, {"member": "e⁻ + RuBr2(CO)4 → RuBr2(CO)3⁺ + CO + 2 e⁻", "ωB97M-V": 10.09, "PBE0-D3(BJ)": 10.08, "r²SCAN-D4": 10.14, "B2GP-PLYP-D3(BJ)": 10.23}], "agreement": {"margin": 0.05, "all methods": {"on_each_member's_sign": {"agree": 4, "disagree": 0}, "on_each_pair's_order": {"agree": 5, "disagree": 1}}, "PBE0-D3(BJ) against ωB97M-V": {"on_each_member's_sign": {"agree": 4, "disagree": 0}, "on_each_pair's_order": {"agree": 6, "disagree": 0}, "mean_difference": 0.095, "mean_absolute_difference_as_percent_of_the_mean_size": 1.0, "mean_absolute_difference_in_changes_between_members_as_percent_of_their_mean_size": 32.1}, "r²SCAN-D4 against ωB97M-V": {"on_each_member's_sign": {"agree": 4, "disagree": 0}, "on_each_pair's_order": {"agree": 6, "disagree": 0}, "mean_difference": 0.14, "mean_absolute_difference_as_percent_of_the_mean_size": 1.3, "mean_absolute_difference_in_changes_between_members_as_percent_of_their_mean_size": 33.2}, "B2GP-PLYP-D3(BJ) against ωB97M-V": {"on_each_member's_sign": {"agree": 4, "disagree": 0}, "on_each_pair's_order": {"agree": 5, "disagree": 1}, "mean_difference": 0.16, "mean_absolute_difference_as_percent_of_the_mean_size": 1.5, "mean_absolute_difference_in_changes_between_members_as_percent_of_their_mean_size": 35.3}, "CCSD(T) against ωB97M-V": {"on_each_member's_sign": {"agree": 2, "disagree": 0}, "on_each_pair's_order": {"agree": 0, "disagree": 0, "too_close_to_tell": 1}, "mean_difference": 0.08, "mean_absolute_difference_as_percent_of_the_mean_size": 0.8, "mean_absolute_difference_in_changes_between_members_as_percent_of_their_mean_size": 133.3}}}, {"quantity": "the threshold at 0 K of dissociative attachment, with the electron on what remains, in eV", "methods_and_checks": ["A threshold is the least energy that an electron has to bring for the parts at rest, with no barrier or resonance calculated, and a negative one means that the step gives out energy. Single points in PySCF, in a triple-zeta basis with diffuse functions (quadruple zeta for CCSD(T)), on ωB97X-D3(BJ) structures, with a shared spin–orbit shift and, unless the value is vertical, zero-point energy. A member may never have been made. Each ion has the lowest form that any start reached. Other isomers weren't searched for, and may lie lower. Thresholds of attachment aren't checked against measurements."], "members": [{"member": "e⁻ + RuBr2(CO) → RuBr2⁻ + CO", "ωB97M-V": -1.68, "PBE0-D3(BJ)": -1.06, "r²SCAN-D4": -0.78, "B2GP-PLYP-D3(BJ)": -1.29, "CCSD(T)": -1.49}, {"member": "e⁻ + RuBr2(CO)2 → RuBr2(CO)⁻ + CO", "ωB97M-V": -1.75, "PBE0-D3(BJ)": -1.34, "r²SCAN-D4": -1.18, "B2GP-PLYP-D3(BJ)": -1.46, "CCSD(T)": -1.67}, {"member": "e⁻ + RuBr2(CO)3 → RuBr2(CO)2⁻ + CO", "ωB97M-V": -2.04, "PBE0-D3(BJ)": -1.78, "r²SCAN-D4": -1.68, "B2GP-PLYP-D3(BJ)": -1.84}, {"member": "e⁻ + RuBr2(CO)4 → RuBr2(CO)3⁻ + CO", "ωB97M-V": -1.58, "PBE0-D3(BJ)": -1.6, "r²SCAN-D4": -1.69, "B2GP-PLYP-D3(BJ)": -1.66}], "agreement": {"margin": 0.05, "all methods": {"on_each_member's_sign": {"agree": 4, "disagree": 0}, "on_each_pair's_order": {"agree": 3, "disagree": 2, "too_close_to_tell": 1}}, "PBE0-D3(BJ) against ωB97M-V": {"on_each_member's_sign": {"agree": 4, "disagree": 0}, "on_each_pair's_order": {"agree": 4, "disagree": 2}, "mean_difference": 0.317, "mean_absolute_difference_as_percent_of_the_mean_size": 18.6, "mean_absolute_difference_in_changes_between_members_as_percent_of_their_mean_size": 142.8}, "r²SCAN-D4 against ωB97M-V": {"on_each_member's_sign": {"agree": 4, "disagree": 0}, "on_each_pair's_order": {"agree": 3, "disagree": 2, "too_close_to_tell": 1}, "mean_difference": 0.43, "mean_absolute_difference_as_percent_of_the_mean_size": 27.5, "mean_absolute_difference_in_changes_between_members_as_percent_of_their_mean_size": 223.4}, "B2GP-PLYP-D3(BJ) against ωB97M-V": {"on_each_member's_sign": {"agree": 4, "disagree": 0}, "on_each_pair's_order": {"agree": 4, "disagree": 2}, "mean_difference": 0.2, "mean_absolute_difference_as_percent_of_the_mean_size": 13.6, "mean_absolute_difference_in_changes_between_members_as_percent_of_their_mean_size": 103.4}, "CCSD(T) against ωB97M-V": {"on_each_member's_sign": {"agree": 2, "disagree": 0}, "on_each_pair's_order": {"agree": 1, "disagree": 0}, "mean_difference": 0.135, "mean_absolute_difference_as_percent_of_the_mean_size": 7.9, "mean_absolute_difference_in_changes_between_members_as_percent_of_their_mean_size": 157.1}}}]}